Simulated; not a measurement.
{"formula": "CuCl", "space_group": "F-43m", "property": "the electronic and static permittivities, Born charges and optical vibrations at Γ", "method": {"name": "the dielectric response, starting from the crystal as relaxed in r²SCANh", "program": "our DFT code", "run_in": "r²SCANh", "as_run": ["Our DFT code calculated the response to a field and the vibrations at Γ by perturbation theory in r²SCANh, for the relaxed crystal."], "by_quantity": ["birefringence: r²SCANh, of the electrons alone, at long wavelengths; in size", "refractive index: r²SCANh, of the electrons alone, at long wavelengths"], "in_general": "Perturbation theory gives the electronic permittivity and, except in most magnets, the Born charges. Where it can't take the ground state's functional, another stands in. Harmonic vibrations give the ions' part. Against measurements, r²SCAN's electronic permittivity was typically 5% off (HSE06's 2%), at worst 31% high or 66% low, and the top frequency 3%. Across 120 crystals, r²SCAN's static permittivity was typically 4% off below 20, and 21% above. Our DFT code gives the electrons' response and force constants. A repeat uses VASP. Our own scripts take slopes where runs give only forces or Berry phases, impose symmetry and sum rules, find the modes, and apply Gonze and Lee's formulas."}, "notes": ["Our DFT code calculated the response to a field and the vibrations at Γ by perturbation theory in r²SCANh, for the relaxed crystal."], "structure": {"cell": {"a": 5.375}, "sites": [["Cu", "4a", 0, 0, 0], ["Cl", "4c", 0.25, 0.25, 0.25]], "relaxed_in": "r²SCANh", "starting_structure": "a measured one from the Crystallography Open Database"}, "values": {"electronic_permittivity": 3.93, "static_permittivity": 6.3, "refractive_index": 1.983, "birefringence": 0, "lowest_optical_vibration_at_Γ_in_cm⁻¹": 158, "highest_vibration_at_Γ_without_the_longitudinal_shift_in_cm⁻¹": 158, "highest_vibration_at_Γ_with_the_longitudinal_shift_in_cm⁻¹": 200}, "notes_on_the_results": {"notes": ["Electronic permittivity ε∞, with the ions held: 3.93. Well below the gap and above the vibrations, the mean gives a refractive index of 1.983.", "Born charges in e, as means over directions: Cu +1.03, Cl −1.03.", "Static permittivity, with the ions free and the cell held: 6.29. The ions' part comes from the vibration at 158 cm⁻¹, whose kinetic energy is 64% Cl and 36% Cu.", "Optical vibrations at Γ, without the longitudinal shift, in cm⁻¹: 158* (×3). Those marked * are infrared-active. With the field that a long polar wave brings, the highest frequency in any direction is 200 cm⁻¹."]}, "run_times": {"this_calculation": ["Our DFT code, r²SCANh DFPT Γ-point phonons with their ground state (2 atoms, 8×8×8 k-mesh): 41 s on 16 vCPUs (Intel Xeon).", "Our DFT code, r²SCANh single point (2 atoms, 6×6×6 k-mesh): 4 s on 16 vCPUs (Intel Xeon).", "Our DFT code, r²SCANh DFPT permittivity and Born charges with their ground state (2 atoms, 6×6×6 k-mesh): 13 s on 16 vCPUs (Intel Xeon).", "Together these used 15 vCPU-minutes."]}}